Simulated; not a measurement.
{"formula": "HfPd9Zn2", "space_group": "P4/mmm", "property": "optical response and colour of a metal", "method": {"name": "r²SCAN", "program": "dft", "known_error": "In our tests on 21 metals, its reflectance near 633 nm missed the measured one by 4 percentage points in the median, but by 19 to 28 in copper, TiN and AuAl₂, and in an earlier test by 38 in VN."}, "notes": ["The spectrum is that of independent particles, without local fields or spin–orbit coupling. The free electrons' damping isn't calculated, but taken as 0.1 eV. The transitions between bands are smeared by 0.1 eV, and their lifetimes, which would smooth peaks and dips, are left out.", "A reflectance is a flat surface's at normal incidence, and the colour is that of its mirror reflection in daylight. They and ε are means over polarisations. The film is free-standing and has that mean ε, and the sunlight is AM1.5G. The sphere is far smaller than the wavelength, and a value for a range is a mean over photon energy.", "The lowest plasmon is taken as the first energy at which ε₁ rises through zero with an ε₂ under 2, or under 5 if that zero is sharp."], "values": {"unscreened_plasma_energy_of_free_electrons_eV": 4.38, "least_unscreened_plasma_energy_over_polarisations_eV": 3.35, "polarisation_of_plasmon_and_onset": "across c", "lowest_plasmon_eV": null, "interband_onset_eV": null, "reflectance_percent": {"450 nm": 65, "550 nm": 63, "633 nm": 52, "650 nm": 51}, "permittivity_at_633_nm": {"ε1": 10, "ε2": 24}, "interband_ε2": {"0.5 eV": 77, "0.75 eV": 47, "1 eV": 26, "1.25 eV": 19, "1.5 eV": 17, "2 eV": 26, "3 eV": 11, "5 eV": 7.1}, "colour_CIELAB": {"L*": 83, "a*": -8, "b*": -3, "C*": 8}, "sunlight_absorbed_by_an_opaque_piece_percent": 39, "daylight_through_a_10_nm_film_percent": 13, "width_of_hyperbolic_range_eV": 0.0, "absorption_of_a_small_sphere_in_water_um2_per_um3": {"400 to 700 nm": 12, "700 to 1350 nm": 6.2}, "mean_interband_ε2_from_800_to_2500_nm": 33}, "structure": {"cell": {"a": 3.926, "c": 11.674}, "sites": [["Hf", "1a", 0, 0, 0], ["Pd", "1c", 0.5, 0.5, 0], ["Pd", "2e", 0, 0.5, 0.5], ["Pd", "2h", 0.5, 0.5, 0.334], ["Pd", "4i", 0, 0.5, 0.1707], ["Zn", "2g", 0, 0, 0.3406]], "relaxed_in": "r²SCAN", "starting_structure": "a calculated one from the Alexandria database"}, "ground_state": {"method": "r²SCAN", "program": "dft", "energy_above_hull_meV_per_atom": 44, "magnetic_order": "none"}, "notes_on_the_results": {"notes": ["The free electrons' plasma energy is 4.38 eV (4.8 across c and 3.4 along c). The plasmon is given for light polarised across c, where the crystal conducts best. That polarisation's ε₁ first rises through zero at 1.43 eV, but with an ε₂ of 17 that is too damped to count as a plasmon. That polarisation has no plasmon up to 24 eV.", "Up to 8 eV, the mean ε₂ of the transitions between bands has a local peak of 37 at 2.2 eV. For light polarised across c, the ε₂ of the transitions between bands is already over 1 at 0.3 eV, the lowest energy that is looked at, so no onset is given.", "At 633 nm, depending on the polarisation, it reflects 51% across c and 55% along c, a contrast of 4 points.", "Between 0.5 and 5 eV, a small sphere of it in water absorbs with its most prominent peak at 1.42 eV, where its cross-section for each volume is 8.3 μm² per μm³ and ε is −0.50 + 17i for the polarisation that absorbs most. By 5 eV that cross-section has risen further, to 75. The sphere's plasmon needs ε₁ near −3.5 and a small ε₂."]}, "run_times": {"this_property": ["r²SCAN single point with independent-particle optics (12 atoms, 324 k-points, 162-point k-mesh for the optics, 213 bands, k·p interpolation between the k-points): 6.5 min on 4 vCPUs (Intel Xeon)."]}}